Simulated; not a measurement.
{"formula": "Li4AuI5", "space_group": "R3m", "property": "effective masses", "method": {"name": "r²SCAN+rVV10 without spin–orbit coupling or phonons, as the bare bands' conductivity masses, averaged over each edge's carriers at 300 K", "program": "The DFT code and BoltzTraP2 26.3.1", "known_error": "In our tests against HSE06 with spin–orbit coupling, r²SCAN's mean masses were 8% off for the electrons of 12 semiconductors and 13% off for the holes of nine, which were mostly too light."}, "notes": ["A carrier's mass is the harmonic mean over directions.", "The distance to the next band is the least at one k-point, among the states within 0.1 eV of the edge.", "Spin–orbit coupling on its heavy atoms can change the masses markedly.", "Spin–orbit coupling splits a degenerate valence top, and can make the holes' density-of-states mass lighter.", "Values are capped at 50 mₑ. A heavier mass is only rough, and the interpolation's noise can make it far too light.", "The remaining notes are on the crystal's structure and ground state.", "In our tests on compounds of Rh, Ir, Pd, Pt or Au with oxygen or a halogen, the gap in r²SCAN+rVV10 was typically 30 to 50% narrower than HSE06's, which may itself be too wide.", "With spin–orbit coupling a gap in r²SCAN+rVV10 is usually too narrow, so it needn't be nearer the real one than the gap without."], "structure": {"cell": {"a": 4.527, "c": 54.523}, "sites": [["Li", "3a", 0, 0, 0], ["Li", "3a", 0, 0, 0.1997], ["Li", "3a", 0, 0, 0.3994], ["Li", "3a", 0, 0, 0.5999], ["Au", "3a", 0, 0, 0.7998], ["I", "3a", 0, 0, 0.0506], ["I", "3a", 0, 0, 0.2504], ["I", "3a", 0, 0, 0.4498], ["I", "3a", 0, 0, 0.6505], ["I", "3a", 0, 0, 0.8513]], "relaxed_in": "r²SCAN+rVV10", "starting_structure": "a calculated one from the Alexandria database"}, "values": {"electron_mass_mₑ": 0.28, "electron_masses_by_direction_mₑ": {"in the ab plane": 0.19, "along c": 6.8}, "electron_density_of_states_mass_mₑ": 0.42, "effective_density_of_conduction_states_at_300_K_per_cm3": 6.9e+18, "conduction_bottom_at": "Γ", "distance_to_the_next_conduction_band_eV": 2.05, "hole_mass_mₑ": 0.82, "hole_masses_by_direction_mₑ": {"in the ab plane": 0.55, "along c": "over 50"}, "hole_density_of_states_mass_mₑ": 1.8, "effective_density_of_valence_states_at_300_K_per_cm3": 6.3e+19, "valence_top_at": "Γ", "distance_to_the_next_valence_band_eV": 0.0}, "ground_state": {"method": "r²SCAN+rVV10", "program": "dft", "energy_above_hull_meV_per_atom": 49, "magnetic_order": "none"}, "notes_on_the_results": {"notes": ["Holes, whose edge lies at Γ: 0.55 mₑ in the ab plane and over 28000 along c, with a harmonic mean of 0.82. Their density-of-states mass, with all bands and valleys, is 1.85 mₑ. Two bands meet at the edge, to within 5 meV."]}, "run_times": {"this_property": ["r²SCAN+rVV10 single point with band energies, 3 runs (10 atoms, 25 k-points): from 8 s (bands at 1 k-point) to 32 s (bands at 43 k-points) on 4 vCPUs (Intel Xeon), summing to 61 s.", "r²SCAN+rVV10 single point with band energies, 4 runs (10 atoms, 25 k-points): from 14 s (bands at 71 k-points) to 30 s (bands at 320 k-points) on 16 vCPUs (Intel Xeon), summing to 94 s.", "BoltzTraP2, band interpolation and Boltzmann transport (10 atoms, 3 bands, 238 irreducible k-points): 7 s on 4 vCPUs (AMD EPYC).", "Together these used 30 vCPU-minutes."]}}